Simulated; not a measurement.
{"formula": "YFe6Sn6", "space_group": "P6/mmm", "property": "magnetic ground state among collinear orders", "method": {"name": "r²SCAN", "program": "dft", "known_error": "On metals of V to Ni other than oxides and halides in our tests, it told rightly whether a magnet has a net moment or is an antiferromagnet in 82 of 96, made strong magnets' net moments 14% too large on average, and gave moments to 13 of 22 that have no magnetic order. Its competing phases and elements may have used any of our builds. Put on one zero, their energies agreed within 0.13 meV per atom in nine of ten, but about one magnetic run in fifty ended in another state."}, "notes": ["The moments are spins alone, and a site's is that within a sphere whose radius is about 0.4 of its atom's shortest bond.", "A label such as Sn3 counts that element's sites, in the structure's order.", "The values with spin–orbit coupling rest on a further run, with no atom moved and the spins started along c. All the others leave it out.", "r²SCAN puts the magnetic metals Cr, Fe and Co too low in energy beside many of their compounds, so one that has been made can seem unstable, most of all where that element is among its competing phases. r²SCAN puts grey tin, the reference for Sn, about 0.1 eV per atom too far below white tin, the metal (against the real difference in Mehl et al., arXiv:2010.07168). So a metal's formation energy can be about 0.1 eV too high for each Sn atom, as our fit to measured intermetallics also finds, with a wide scatter. That changes its energy above the hull only where elemental Sn is a competing phase.", "Plain r²SCAN's moments in the antiferromagnetic metals that we tested were about right where the measured ones are large, but 1 to 2 μB too high where those are about 2 μB or less. Plain r²SCAN also gives moments, small or large, to many metals that have no magnetic order."], "caution": "Some of these results are doubtful; see the notes after them.", "structure": {"cell": {"a": 5.421, "c": 8.954}, "sites": [["Y", "1a", 0, 0, 0], ["Fe", "6i", 0.5, 0, 0.2474], ["Sn", "2c", "1/3", "2/3", 0], ["Sn", "2d", "1/3", "2/3", 0.5], ["Sn", "2e", 0, 0, 0.3367]], "relaxed_in": "r²SCAN", "starting_structure": "a guess, made by putting other elements into another crystal's structure, and relaxing or resizing it with learned potentials"}, "values": {"magnetic_order": "antiferromagnetic", "kind_of_order_is_decided_in_this_method": true, "net_moment_μB_per_formula_unit": 0.0, "site_moments_μB": {"Fe": [2.73, -2.73], "Sn3": [0.04, -0.04]}, "with_spin_orbit": {"sizes_of_spin_moments_μB": {"Fe": 2.73}}, "without_it_on_the_same_k_points": {"sizes_of_spin_moments_μB": {"Fe": 2.73}}, "list_of_orders": [{"order": "the ground state's order (spins opposed in none of the Fe–Fe pairs at 2.71 Å, all at 4.45 Å and all at 4.55 Å)", "energy_meV_per_magnetic_atom": -6.2}, {"order": "spins opposed in none of the Fe–Fe pairs at 2.71 Å, all at 4.45 Å and none at 4.55 Å", "energy_meV_per_magnetic_atom": -0.7}, {"order": "parallel spins", "energy_meV_per_magnetic_atom": 0}, {"order": "spins opposed in none of the Fe–Fe pairs at 2.71 Å, none at 4.45 Å and all at 4.55 Å", "energy_meV_per_magnetic_atom": 4.2}]}, "ground_state": {"method": "r²SCAN", "program": "dft", "energy_above_hull_meV_per_atom": 71}, "notes_on_the_results": {"notes": ["By their coarse meshes of k-points, the list's energies can be several meV off.", "Spins are parallel out to 2.71 Å, and opposed in all of the Fe–Fe pairs at 4.43 Å and in all at 4.52 Å. The spins form alternating (001) layers, 4.5 Å apart.", "This is the lowest state found from 15 collinear starts. The list's distances and energies, per Fe, are from rougher runs with fewer k-points, on the structure relaxed from parallel spins. With the two compared states relaxed and with the full k-points, this state lies 6.3 meV per Fe below parallel spins. The list leaves out further states, from +126 up."]}}